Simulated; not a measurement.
{"formula": "TlAl(BO3)2", "space_group": "R-3", "property": "band gap", "method": {"name": "HSE06, without phonons or spin–orbit coupling, but for the values that name the coupling", "program": "dft", "known_error": "In our tests on crystals other than halides to which it gave 4 to 6 eV, HSE06 missed 14 measured band gaps by 0.4 eV on average, nearly always too narrow, and 28 edges of absorption by as much, either way."}, "notes": ["The change that spin–orbit coupling makes to the gap is from HSE06 made self-consistent with it.", "Coordinates of k are in the reciprocal axes of the conventional cell."], "values": {"band_gap_eV": 4.01, "gap_type": "indirect", "valence_top_at": "zone-boundary point k = (0.5, 0, 0.5)", "conduction_bottom_at": "Γ", "least_direct_gap_eV": 4.29, "least_direct_gap_at": "Γ", "band_gap_with_spin_orbit_eV": 4.02, "least_direct_gap_with_spin_orbit_eV": 4.3}, "structure": {"cell": {"a": 4.713, "c": 14.923}, "sites": [["Tl", "3a", 0, 0, 0], ["Al", "3b", 0, 0, 0.5], ["B", "6c", 0, 0, 0.24], ["O", "18f", 0.0228, 0.3986, 0.9082]], "relaxed_in": "r²SCAN", "starting_structure": "a calculated one from the Alexandria database"}, "ground_state": {"method": "r²SCAN", "program": "dft", "energy_above_hull_meV_per_atom": 0, "band_gap_eV": 2.9, "band_gap_with_spin_orbit_eV": 2.9, "magnetic_order": "none"}, "run_times": {"this_property": ["HSE06 single point with band energies, 2 runs (10 atoms): 5 s (50 k-points, bands at 1 k-point) and 13 s (100 k-points, bands at 2 k-points) on 16 vCPUs (Intel Xeon).", "HSE06+SOC single point with band energies (10 atoms, 50 k-points, bands at 1 k-point): 28 s on 16 vCPUs (Intel Xeon).", "Together these used 12 vCPU-minutes."]}}